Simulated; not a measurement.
{"formula": "Pb2Pd(SeO3)2Cl2", "space_group": "P2_1/c", "property": "relaxed structure and formation energy", "method": {"name": "r²SCAN", "program": "dft", "known_error": "On oxides and halides in our tests, it missed measured formation enthalpies by 0.07 eV per atom and volumes by 1% on average. Its competing phases and elements may have used any of our builds. Put on one zero, their energies agreed within 0.13 meV per atom in nine of ten, but about one magnetic run in fifty ended in another state."}, "notes": ["A learned potential took the relaxation's first steps, and DFT finished it. No distortion of lower symmetry was looked for, except any that an order of spins or orbitals brings, so the crystal may be unstable against one.", "The values with spin–orbit coupling rest on a further run, with no atom moved. All the others leave it out. In our tests on four compounds of Pb, formation energies lay 0.12 eV per atom below measured enthalpies on average without the coupling, and 0.03 below with it.", "The hull is built from a list of measured and predicted phases of these elements, in the same method. Most of those were relaxed by a learned potential and then loosely by DFT, which in a few left the potential's cell as it was.", "In our tests the cohesive energies of 22 transition metals missed by 0.4 eV per atom on average, and a compound carries its elements' errors in proportion.", "Without spin–orbit coupling, which lowers free atoms of Tl, Pb, Bi and Po, the cohesive energy is too high.", "A label such as O1 counts that element's sites, in the structure's order.", "Our list of phases has no other structure of this formula, so none was compared.", "In our tests on compounds of Rh, Ir, Pd, Pt or Au with oxygen or a halogen, the gap in r²SCAN was typically 30 to 50% narrower than HSE06's, which may itself be too wide."], "values": {"formation_energy_eV_per_atom": -1.043, "energy_above_hull_meV_per_atom": 0, "cohesive_energy_eV_per_atom": 3.69, "band_gap_eV": 1.85, "gap_is_direct": false, "least_direct_gap_eV": 2.06, "density_g_per_cm3": 5.84, "volume_Å3_per_atom": 18.49, "magnetic_order": "none", "formation_energy_with_spin_orbit_eV_per_atom": -0.989, "band_gap_with_spin_orbit_eV": 1.8, "least_direct_gap_with_spin_orbit_eV": 1.97, "dimensions_of_bonding": 3, "is_polar": false, "nearest_neighbours_Å": {"Se–O": 1.7, "Pd–O": 2.0, "Pd–Cl": 2.31, "Pb–O": 2.4}, "neighbours": {"Pb": "5 O at 2.40 to 2.68 Å and 3 Cl (1 at 3.17, 1 at 3.33 and 1 at 3.38 Å)", "Pd": "2 O at 2.00 Å (180° apart) and 2 Cl at 2.31 Å [PdO₂Cl₂ square, angles 86 to 94°]", "Se": "3 O (1 at 1.70, 1 at 1.71 and 1 at 1.74 Å) [SeO₃ trigonal pyramid]", "Cl": "1 Pd at 2.31 Å and 3 Pb (1 at 3.17, 1 at 3.33 and 1 at 3.38 Å)", "O1": "1 Se at 1.74 Å, 1 Pd at 2.00 Å (Se–O–Pd 125°) and 1 Pb at 2.58 Å", "O2 and O3": "1 Se at 1.70 to 1.71 Å and 2 Pb at 2.40 to 2.68 Å"}, "shortest_distances_of_other_pairs_Å": {"Pb–Se": 3.48}, "lowest_mixture_of_other_formulas": [{"formula": "Pb3(SeO3)2Cl2", "space_group": "C2/c", "share_of_atoms": 0.667, "formation_energy_eV_per_atom": -1.204, "structure_is_by_analogy": true}, {"formula": "PdSeO3", "space_group": "P2_1/m", "share_of_atoms": 0.256, "formation_energy_eV_per_atom": -0.679, "structure_is_from": "the Materials Project"}, {"formula": "PdCl2", "space_group": "R-3", "share_of_atoms": 0.077, "formation_energy_eV_per_atom": -0.67, "structure_is_from": "the Materials Project"}], "energy_above_that_mixture_meV_per_atom": -15}, "measured": ["Measured: band gap 1.96 eV (powder, diffuse reflectance absorption edge).", "Measured on Pb2Pd(SeO3)2Cl2 (monoclinic): density 5.897 g/cm³ (calculated from X-ray cell)."], "structure": {"cell": {"a": 8.354, "b": 5.285, "c": 13.144, "beta": 124.04}, "sites": [["Pb", "4e", 0.3365, 0.0591, 0.8063], ["Pd", "2a", 0, 0, 0], ["Se", "4e", 0.2894, 0.0371, 0.5258], ["Cl", "4e", 0.0593, 0.5844, 0.6903], ["O", "4e", 0.1723, 0.2003, 0.5807], ["O", "4e", 0.4309, 0.2348, 0.0242], ["O", "4e", 0.4391, 0.6152, 0.1621]], "relaxed_in": "r²SCAN", "before_relaxation": {"source": "a calculated one from the Materials Project", "space_group": "P2_1/c", "cell": {"a": 8.335, "b": 5.289, "c": 13.12, "beta": 124.17}, "sites": [["Pb", "4e", 0.3361, 0.0551, 0.806], ["Pd", "2a", 0, 0, 0], ["Se", "4e", 0.288, 0.0351, 0.5242], ["Cl", "4e", 0.059, 0.5795, 0.6906], ["O", "4e", 0.1717, 0.1989, 0.5801], ["O", "4e", 0.431, 0.2364, 0.0231], ["O", "4e", 0.4386, 0.6183, 0.1614]]}}, "notes_on_the_results": {"notes": ["Through its 3 Cl and 5 O, Pb shares edges with 3 Pb, 1 Pd and 1 Se, and corners with 4 Pb, 2 Pd and 3 Se. Through its 2 Cl and 2 O, Pd shares edges with 2 Pb, and corners with 4 Pb and 2 Se. Through its 3 O, Se shares an edge with 1 Pb, and corners with 3 Pb and 1 Pd.", "The formation energy is relative to fcc Pb, fcc Pd (ferromagnetic in r²SCAN, unlike the real metal; the moments lower that metal by about 10 meV per Pd atom), trigonal Se, Cl₂ molecules and O₂ molecules.", "The relaxed crystal is itself among the listed phases, one from the Materials Project, and the Materials Project or the COD lists a sample in its space group.", "No moments survive from a start with parallel spins.", "The band gap is indirect, from the zone-boundary point k = (0.5, 0, 0) to Γ. The least direct gap lies at the zone-boundary point k = (0.5, 0, 0). Here k is in the reciprocal axes of the conventional cell."]}, "run_times": {"relaxation_and_ground_state": ["r²SCAN single point (26 atoms, 24 k-points, spin-polarised): 11 s on 16 vCPUs (AMD EPYC).", "r²SCAN single point (26 atoms, 12 k-points): 16 s on 4 vCPUs (AMD EPYC).", "r²SCAN relaxation, 2 runs (26 atoms): 20 s (24 k-points, 8 steps) and 22 s (90 k-points, 2 steps) on 16 vCPUs (AMD EPYC).", "r²SCAN single point with band energies, 3 runs (26 atoms, 24 k-points): from 11 s (bands at 10 k-points) to 28 s (bands at 30 k-points) on 16 vCPUs, summing to 64 s.", "r²SCAN+SOC single point with band energies (26 atoms, 12 k-points, bands at 13 k-points): 27 s on 16 vCPUs (AMD EPYC).", "Together these used 39 vCPU-minutes."]}}